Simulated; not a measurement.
{"formula": "AgBS2O8", "space_group": "P4/ncc", "property": "band gap under pressure", "method": {"name": "r²SCAN, from cells of slightly less and more volume with the shape and atoms relaxed, at 0 K", "program": "dft", "known_error": "In our tests of r²SCAN on nine mostly stiff crystals without moments, the gap's dE/d ln V was on average 1.0 eV from the measured one and its dE/dP 7 meV per GPa, though a soft crystal's error per GPa can be many times that."}, "notes": ["The remaining notes are on the crystal's structure and ground state.", "r²SCAN puts Cu's and Ag's filled d levels too high, so such a compound's gap is typically 0.8 to 1.5 eV too narrow, and can close."], "values": {"gap_slope_with_pressure_meV_per_GPa": 27.5, "gap_slope_with_log_volume_eV": -1.07, "least_direct_gap_slope_with_log_volume_eV": -1.2, "hydrostatic_bulk_modulus_GPa": 38.8}, "structure": {"origin_choice": 2, "cell": {"a": 8.68, "c": 7.298}, "sites": [["Ag", "4c", 0.25, 0.25, 0.0749], ["B", "4b", 0.75, 0.25, 0], ["S", "8f", 0.0875, 0.9125, 0.25], ["O", "16g", 0.0616, 0.115, 0.8277], ["O", "16g", 0.1122, 0.7176, 0.8908]], "relaxed_in": "r²SCAN", "starting_structure": "a calculated one from the Open Quantum Materials Database"}, "ground_state": {"method": "r²SCAN", "program": "dft", "energy_above_hull_meV_per_atom": 0, "band_gap_eV": 4.23, "magnetic_order": "none"}, "notes_on_the_results": {"notes": ["With 2% less and more volume (steps of 0.02 in ln V), and the shape and atoms relaxed, the pressure changes by +0.83 and −0.72 GPa, which is a bulk modulus of 38.8 GPa. Each 1% of volume changes a by 0.40% and c by 0.20%.", "The r²SCAN gap changes by +22 meV when squeezed and by −21 meV when stretched, so dE/d ln V is −1.07 eV and dE/dP is 27.5 meV per GPa.", "The least direct gap changes by +24 meV when squeezed and by −24 meV when stretched, so its dE/d ln V is −1.20 eV and its dE/dP is 30.9 meV per GPa."]}, "run_times": {"this_property": ["r²SCAN relaxation in a fixed cell, 5 runs (48 atoms, 72 k-points): from 17 s (1 step) to 45 s (6 steps) on 16 vCPUs (AMD EPYC), summing to 2.6 min.", "r²SCAN single point with band energies, 3 runs (48 atoms, 16 k-points, bands at 27 k-points): 15 to 16 s each on 16 vCPUs (AMD EPYC), summing to 47 s.", "Together these used 54 vCPU-minutes."]}}